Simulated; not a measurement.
{"formula": "Li3Ag2Ge3", "space_group": "Pn-3m", "property": "Seebeck coefficient against doping and temperature", "of": {"carriers": "electrons"}, "method": {"name": "Boltzmann equation at a constant relaxation time, on r²SCAN's bands with spin–orbit coupling", "program": "The DFT code and BoltzTraP2 26.3.1", "known_error": "In our tests on six undoped semimetals at 300 K, it had the wrong sign in four, and missed the measured coefficients by 9 to 177 μV/K. In later tests with the DFT code on ScAs and WSi₂, whose bands overlap by over 1 eV, it had the right signs, and missed their small coefficients by up to 7 μV/K. Our only test on a doped crystal whose bands overlap by over 0.1 eV in r²SCAN was Cu₃SbSe₄, which is really a semiconductor, and there it missed measured coefficients by up to 340 μV/K."}, "notes": ["Each mass is that of one parabolic band with as many electrons and the same conductivity or Seebeck coefficient. Those are of the electrons alone, and count the undoped crystal's own among them.", "While one sign of carrier conducts, the coefficient depends on how the relaxation time changes with energy, and not on its length. The second set of values has scattering in proportion to the density of states, which in doped crystals missed measurements by more, nearly always falling short, and sometimes had the wrong sign. Among undoped semimetals it had the measured sign in CoSi, NbP, NbAs, TaAs and ScAs, but on r²SCAN's bands not in Fe₂VAl.", "Doping only moves the Fermi level in the static crystal's bands, which is crude at 10²¹ per cm³. Phonon drag and polarons are left out, and whether the crystal can be so doped or so heated isn't calculated."], "caution": "Some of these results are doubtful; see the notes after them.", "values": {"net_doping_per_cm3": [1e+18, 1e+19, 1e+20, 1e+21], "seebeck_coefficient_microvolt_per_K": {"300 K": [-22, -22, -22, -14], "600 K": [-19, -19, -21, -28], "900 K": [-19, -19, -20, -30]}, "seebeck_coefficient_with_scattering_by_density_of_states_microvolt_per_K": {"300 K": [-6, -6, -6, -1], "600 K": [4, 4, 3, -3], "900 K": [10, 10, 9, 2]}, "conductivity_over_relaxation_time_1e18_per_ohm_m_s": {"300 K": [390, 390, 410, 470], "600 K": [410, 410, 420, 480], "900 K": [440, 440, 440, 490]}, "undoped_seebeck_coefficient_microvolt_per_K": {"300 K": -22, "600 K": -19, "900 K": -19}, "undoped_seebeck_coefficient_with_scattering_by_density_of_states_microvolt_per_K": {"300 K": -6, "600 K": 4, "900 K": 10}, "undoped_conductivity_over_relaxation_time_1e18_per_ohm_m_s": {"300 K": 390, "600 K": 410, "900 K": 440}, "undoped_carriers_of_each_sign_per_cm3": {"300 K": 8.3e+20, "600 K": 9.3e+20, "900 K": 1.1e+21}, "fermi_level_above_the_conduction_band_bottom_eV": {"300 K": [0.36, 0.37, 0.37, 0.45], "600 K": [0.36, 0.36, 0.37, 0.44], "900 K": [0.35, 0.35, 0.36, 0.43]}, "conductivity_mass_in_electron_masses": {"300 K": [0.1, 0.1, 0.1, 0.12], "600 K": [0.12, 0.12, 0.12, 0.13], "900 K": [0.13, 0.13, 0.13, 0.15]}, "seebeck_mass_in_electron_masses": {"300 K": [2.0, 2.0, 1.9, 1.3], "600 K": [1.6, 1.6, 1.6, 1.5], "900 K": [1.5, 1.5, 1.5, 1.5]}, "highest_power_factor_over_relaxation_time_1e10_W_per_m_K2_s": {"300 K": 19, "600 K": 38, "900 K": 45}, "doping_at_that_power_factor_per_cm3": {"300 K": 5e+19, "600 K": 1e+21, "900 K": 1e+21}, "seebeck_coefficient_at_that_power_factor_microvolt_per_K": {"300 K": -22, "600 K": -28, "900 K": -30}, "overlap_of_these_bands_eV": 1.31}, "structure": {"origin_choice": 2, "cell": {"a": 6.378}, "sites": [["Li", "2a", 0.25, 0.25, 0.25], ["Li", "4b", 0, 0, 0], ["Ag", "4c", 0.5, 0.5, 0.5], ["Ge", "6d", 0.25, 0.75, 0.75]], "relaxed_in": "r²SCAN", "starting_structure": "a calculated one from the Materials Project"}, "ground_state": {"method": "r²SCAN", "program": "dft", "energy_above_hull_meV_per_atom": 127, "magnetic_order": "none"}, "notes_on_the_results": {"notes": ["The undoped crystal's own electrons and holes change the coefficient by 10 μV/K or more up to 10²¹ per cm³ at 300 K, up to 10²¹ at 600 K and up to 10²¹ at 900 K, and the second set's often at heavier doping and lower temperature too. Those values hang on the overlap, and on giving electrons and holes the same relaxation time. r²SCAN can close a real gap. HSE06 gives these bands no gap.", "The bands have an overlap of 1.31 eV, against an overlap of 1.35 eV without spin–orbit coupling. A narrow gap or an overlap can change much with the method, and these results with it.", "Within 0.3 eV of their bottom, the conduction bands have minima at R (one valley), at a point near k = (0.43, 0, 0) (6 valleys, 0.01 eV higher), at R (one valley, 0.06 eV higher), at X (3 valleys, 0.08 eV higher) and further off at other points. Here k is in the reciprocal axes of the conventional cell. Valleys with a barrier of under 15 meV between them count as one.", "BoltzTraP2 interpolated the bands from 534 k-points that symmetry leaves distinct, and misses further points in and around the overlap by about 10 meV.", "If the real crystal has a gap, even HSE06 may leave it too narrow or closed, since the structure was relaxed without one, which can move the bonds that set it.", "The undoped values hang on the overlap, and the coefficient above all on the assumption that electrons and holes have the same relaxation time. At 600 and 900 K the two sets disagree even in its sign, so the bands alone don't settle it.", "The highest power factor is sought among the dopings of 10¹⁷ to 10²¹ per cm³ that give the coefficient the carriers' own sign, and leave the Fermi level within 0.5 eV of the overlap. At 600 and 900 K it is still rising at one of those limits. At 300, 600 and 900 K its coefficient is under 100 μV/K in size, so the carriers' own conduction of heat would leave a poor thermoelectric."]}, "run_times": {"this_property": ["r²SCAN+SOC single point with band energies, 6 runs (16 atoms, 256 k-points): from 22 s (bands at 14 k-points) to 3.1 min (bands at 115 k-points) on 16 vCPUs, summing to 9.2 min.", "BoltzTraP2, band interpolation and Boltzmann transport (16 atoms, 17 bands, 534 irreducible k-points): 7 s on 4 vCPUs (AMD EPYC).", "BoltzTraP2, band interpolation and search for valleys (16 atoms, 17 bands, 534 irreducible k-points): 6 s on 4 vCPUs (AMD EPYC).", "Together these used 2.5 vCPU-hours."]}}